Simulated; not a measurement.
{"formula": "CaPt4In", "space_group": "F-43m", "property": "plasma frequency and Fermi velocity", "method": {"name": "r²SCAN", "program": "The DFT code and BoltzTraP2 26.3.1", "known_error": "In our tests on 28 metals, its plasma frequencies missed the measured ones by 13% in the median and were mostly too high, most of all in the magnets Fe and FeSn, at 1.7 and 2.6 times the measured."}, "notes": ["BoltzTraP2 interpolated the bands from 72 irreducible k-points. The sums over the Fermi surface are at 300 K, without spin–orbit coupling. The plasma frequency is Drude's, unscreened. All electrons are taken to have one mean free path λ, which isn't calculated. Correlations that make electrons heavier are left out."], "values": {"plasma_frequency_eV": 3.91, "rms_fermi_velocity_1e5_m_per_s": 5.52, "resistivity_times_mean_free_path_1e-16_ohm_m2": 18.7}, "structure": {"cell": {"a": 7.593}, "sites": [["Ca", "4a", 0, 0, 0], ["Pt", "16e", 0.6246, 0.6246, 0.6246], ["In", "4c", 0.25, 0.25, 0.25]], "relaxed_in": "r²SCAN", "starting_structure": "a calculated one from the Alexandria database"}, "ground_state": {"method": "r²SCAN", "program": "dft", "energy_above_hull_meV_per_atom": 41, "magnetic_order": "none"}, "notes_on_the_results": {"notes": ["On their own k-mesh, these sums have 0.35 states per eV and atom at the Fermi level."]}, "run_times": {"this_property": ["r²SCAN single point with band energies, 3 runs (6 atoms, 432 k-points): from 10 s (bands at 35 k-points) to 32 s (bands at 320 k-points) on 4 vCPUs (AMD EPYC), summing to 55 s.", "BoltzTraP2, band interpolation and Boltzmann transport, 2 runs (6 atoms, 6 bands): 7 s (72 irreducible k-points) and 8 s (35 irreducible k-points) on 4 vCPUs (AMD EPYC).", "Together these used 4.7 vCPU-minutes."]}}